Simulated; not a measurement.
{"formula": "KFeO2", "space_group": "Pbca", "property": "relaxed structure and ground state", "method": {"name": "optB86b-vdW", "program": "VASP 6.6.1", "in_general": "The crystal is relaxed with density functional theory in VASP, a plane-wave PAW code, using optB86b-vdW, a nonlocal van der Waals functional, with spin. DFT starts from a learned potential's guess (PET-MAD or PET-OMat) where that lies near the starting structure, and from the starting structure too where the guess goes far. A few collinear magnetic orders are tried wherever a moment survives, and the relaxation keeps the starting symmetry unless such an order lowers it. All this is at 0 K, for perfectly ordered crystals, without zero-point energy, spin–orbit coupling or a Hubbard U. VASP gives the energies, forces and stresses, and our own optimiser moves the atoms and the cell, with the stress corrected for the finite cutoff.", "caveats": ["This functional's exchange is a GGA's, which makes a magnetic insulator's gap far too narrow, or closes it. In our test rev-vdW-DF2 gave NiCl₂ 1.0 eV, where HSE06 gave 4.2."]}, "notes": ["This functional's exchange is a GGA's, which makes a magnetic insulator's gap far too narrow, or closes it. In our test rev-vdW-DF2 gave NiCl₂ 1.0 eV, where HSE06 gave 4.2."], "values": {"volume_Å3_per_atom": 15.24, "density_g_per_cm3": 3.46, "band_gap_eV": 1.67, "least_direct_gap_eV": 1.67, "magnetic_order": "antiferromagnetic", "net_spin_moment_μB_per_formula_unit": 0.0, "largest_atomic_spin_moment_μB": 3.17}, "structure": {"cell": {"a": 5.524, "b": 11.107, "c": 15.897}, "sites": [["K", "8c", 0.1963, 0.2346, 0.1832], ["K", "8c", 0.2425, 0.0175, 0.5613], ["Fe", "8c", 0.214, 0.2362, 0.435], ["Fe", "8c", 0.2622, 0.5083, 0.8105], ["O", "8c", 0.0592, 0.5232, 0.2146], ["O", "8c", 0.0805, 0.6998, 0.0157], ["O", "8c", 0.1499, 0.5921, 0.3986], ["O", "8c", 0.1781, 0.1663, 0.8417]], "relaxed_in": "optB86b-vdW", "starting_structure": "a measured one from the Crystallography Open Database", "before_relaxation": {"space_group": "Pbca", "cell": {"a": 5.577, "b": 11.227, "c": 15.89}, "sites": [["K", "8c", 0.184, 0.238, 0.18], ["K", "8c", 0.242, 0.008, 0.572], ["Fe", "8c", 0.215, 0.237, 0.435], ["Fe", "8c", 0.243, 0.506, 0.817], ["O", "8c", 0.068, 0.519, 0.216], ["O", "8c", 0.091, 0.711, 0.017], ["O", "8c", 0.157, 0.584, 0.404], ["O", "8c", 0.218, 0.169, 0.839]]}}, "measured": ["Measured at an unlisted temperature: a = 5.577 Å, b = 11.227 Å and c = 15.890 Å (Tomkowicz and Szytuła, Journal of Physics and Chemistry of Solids 38, 1117, 1977; COD 1530885). The relaxed volume is 2.0% smaller. In the measured cell, the relaxed fractional coordinates put every atom within 0.23 Å of its measured place. One K atom's 2 nearest K in the measured crystal lie at a mean of 3.31 Å, and in the relaxed one the same atoms lie at a mean of 3.40 Å. Either the calculation or the measurement may be at fault, since published coordinates are often much less sure than the cell."], "notes_on_the_results": {"notes": ["Relaxed KFeO₂: space group Pbca, 64 atoms in the primitive cell, 15.24 Å³ per atom, 3.46 g/cm³", "Neighbours: K1 has 8 O at 2.75 to 3.33 Å and 1 Fe at 3.26 Å [1 more O at 3.59 Å]. K2 has 7 O at 2.64 to 3.37 Å and 1 Fe at 3.16 Å [1 more O at 3.55 Å]. Fe1 and Fe2 have 4 O at 1.85 to 1.86 Å [FeO₄ tetrahedron, angles 107 to 114°]. O1 has 2 Fe at 1.85 Å (131° apart) and 4 K (2 at 2.68 to 2.75 and 2 at 3.19 to 3.33 Å). O2 and O3 have 2 Fe at 1.85 to 1.86 Å (130 to 138° apart) and 3 K at 2.64 to 2.96 Å. O4 has 2 Fe at 1.85 Å (139° apart) and 4 K at 2.75 to 3.30 Å. The shortest K–K distance is 3.34 Å and Fe–Fe 3.37 Å.", "DFT ends in this structure both from the starting structure and from a learned potential's guess.", "Elemental Fe couldn't be calculated in optB86b-vdW, so there is no formation energy.", "Magnetism: antiferromagnetic, with no net moment. Spins are opposed in all of the Fe2–Fe2 pairs at 3.37 Å and in all of the Fe1–Fe2 pairs at 3.37 Å. The spins form alternating (001) layers, 2.1 Å apart. The moments within atomic spheres, whose radii are about 0.4 of each atom's shortest bond and so grow with it, are Fe1 ±3.16, Fe2 ±3.17 μB. A doubled cell would be over our limit of 80 atoms, so spins that are one cell apart were parallel in every start.", "This is the lowest state found from eight collinear starts. On the structure relaxed from parallel spins, rougher runs with fewer k-points give the states these energies in meV per Fe, by the share of pairs that are opposed: this order (all of Fe2–Fe2 at 3.40 Å, all of Fe1–Fe2 at 3.41 Å, all at 3.48 Å and all of Fe1–Fe1 at 3.51 Å), −589; all of Fe2–Fe2 at 3.40 Å, none of Fe1–Fe2 at 3.41 Å, all at 3.48 Å and all of Fe1–Fe1 at 3.51 Å, −465; all of Fe2–Fe2 at 3.40 Å, all of Fe1–Fe2 at 3.41 Å, none at 3.48 Å and all of Fe1–Fe1 at 3.51 Å, −463; parallel, 0. With each relaxed and with the full k-points, this state lies 655 meV per Fe below parallel spins. The list leaves out further states, from −454 up.", "Band gap (optB86b-vdW): 1.67 eV, direct, at a point near k = (0.36, 0.5, 0.35). The valence bands are as high at the zone-boundary point k = (0.5, 0, 0), to within 0.01 eV. Here k is in the reciprocal axes of the conventional cell."]}, "run_times": {"this_calculation": ["The learned potential PET-OMat, first guess at the structure, which DFT may not use (64 atoms): 15 s on 4 vCPUs (AMD EPYC).", "VASP, optB86b-vdW single point, 14 runs (64 atoms): from 11 min (8 k-points, light settings) to 74 min (32 k-points, spin-polarised) on 32 vCPUs, summing to 7.2 h.", "The learned potential PET-OMat, finite-difference Hessian to precondition DFT's relaxation, 3 runs (64 atoms): 15 to 19 s each on 4 vCPUs (AMD EPYC), summing to 52 s.", "VASP, optB86b-vdW relaxation, 3 runs (64 atoms, spin-polarised): from 1.8 h (6 k-points, 7 steps) to 5.2 h (8 k-points, 14 steps) on 32 vCPUs (AMD EPYC), summing to 11 h.", "VASP, optB86b-vdW single point with band energies (64 atoms, 30 k-points, bands at 88 k-points, spin-polarised): 8.3 h on 32 vCPUs (AMD EPYC).", "Together these used 838 vCPU-hours."]}}